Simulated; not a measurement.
{"conductor": "W (bcc)", "boundary": "Σ9 (221)[1-10] symmetric tilt boundary", "disorientation_deg": 38.9, "guest": "O", "series": ["The resistance that guests add to the Σ9 (221)[1-10] symmetric tilt boundary of W (bcc)", "The resistance that O adds to conductors' grain boundaries"], "method": "Landauer transmission at zero bias between two semi-infinite perfect crystals, from plane-wave PAW DFT in our DFT code, in r²SCAN, PBEsol, LAK (the meta-GGA of Lebeda, Aschebrock and Kümmel) and PBEsol+SOC (with spin–orbit coupling), all on one structure. The junction's potential comes from a slab of 279 atoms, with about 15 Å or more of each crystal, k-points that span 38 Å or more, a Gaussian smearing of 0.1 eV and no search for lower electronic states. Each crystal's potential comes from a bulk run of its own. The plane waves fade out smoothly around 540 eV in r²SCAN, 510 eV in PBEsol, 570 eV in LAK and 510 eV in PBEsol+SOC. The conductance per area, G, is averaged over the electrons' energies at 300 K, with the atoms at rest, and is summed over 399 inequivalent k-points in r²SCAN, which the program refined. With G₁ and G₂ the perfect crystals' ballistic conductances, the specific resistance is 1/G − (1/G₁ + 1/G₂)/2, a formula that takes the arriving electrons' directions to be randomised. 1 fΩ m² is 10⁻¹⁵ Ω m². Those sizes and methods are of the cell with 1.11 guests per nm². The clean boundary has the same cutoffs, in its own repeat.", "structure_found_by": "The clean boundary is flat, ordered and at 0 K. 2,034 trials on interatomic potentials, ranked by the learned potential PET-MAD, proposed its forms. r²SCAN relaxed the best in a periodic bicrystal, whose boundaries are about 13 Å apart, and this is the lowest that ended soundly, or the simplest that ties with it. It was then set between two perfect crystals at r²SCAN's lattice, which were held at the offset of that bicrystal's grains, and r²SCAN relaxed the 20 Å between them again, in a slab with about 7 Å or more of each. At 1.11 guests per nm², a learned potential proposed the guest's sites, r²SCAN relaxed 8 of them, and the lowest sound one was taken. Every cell was relaxed as a bicrystal with guests at one of its two boundaries, whose grains could part and slide, and then between perfect crystals as the clean one was. The guests are an ordered array, and not a random one. The dilute guest had no moment over 0.1 μB, so no cell has spin.", "tests": "On 15 ordered grain boundaries in 11 conductors, 25 Å of each crystal in the slab changed the resistance by at most 0.5%. Relaxing a region about 10 Å thicker around each of those boundaries changed its resistance by at most 2%. As a second code, SIESTA with TBtrans repeated 200 of our smaller ordered boundaries in PBEsol, on the same structures and by the same formula. Of those, 95 had a guest, and 183 were drawn at random. It gave no result on 2 more. Our DFT code's whole resistance differed from SIESTA's by a median 1.3%, and by at most 20%. In seven null tests, in which the guest was the host's own atom in a shaken supercell, the resistance came within 1.5% of the clean boundary's, and our margin for a real change is twice that. Without the refined run, what the guests add in the main method moved by a median 0.2% of the clean boundary's resistance, and by at most 3%, in 51 cells of 19 cases. A null test at copper's coherent twin was then 3.6% off, so without that run the margin is 7% at a boundary that reflects under a tenth.", "lab_check": "We found no usable measurement of what a known amount of an impurity adds to a boundary's resistance. On elemental metals' clean boundaries this method missed its lab check, as in earlier studies, since real polycrystals resisted up to several times as much.", "the_dilute_site": {"about": "In r²SCAN, PBEsol and RPBE, on r²SCAN's structures, scaled to each method's lattice, at a fixed length and at 0 K. A negative energy favours the boundary over the guest's lowest site in the bulk. In 20 tests, twice the area moved such an energy by about 0.04 eV on average (3 to 6% of the mean size), and by 0.2 eV at most. The lab check above isn't of these energies.", "sort": "an added atom", "distance_from_the_boundary's_plane_A": 1.09, "segregation_energy_eV": {"r²SCAN": -3.54, "PBEsol": -3.47, "RPBE": -3.28}}, "by_coverage": [{"guests_per_nm2": 1.11, "guests'_spacing_along_their_rows_and_between_those_A": [7.1, 12.7], "doubts": ["Some of these results are doubtful; see the notes after them."], "results": {"r²SCAN": {"specific_resistance_fOhm_m2": 1.85, "conductance_per_fOhm_m2": 0.3276, "perfect_crystal's_ballistic_conductance_per_fOhm_m2": 0.833, "percent_of_channels_reflected": 60.7, "program's_estimate_of_the_k_sum's_error_in_the_conductance_percent": 0.8}, "PBEsol": {"specific_resistance_fOhm_m2": 1.7, "conductance_per_fOhm_m2": 0.3586, "perfect_crystal's_ballistic_conductance_per_fOhm_m2": 0.916, "percent_of_channels_reflected": 60.9, "program's_estimate_of_the_k_sum's_error_in_the_conductance_percent": 0.8}, "LAK": {"specific_resistance_fOhm_m2": 2.13, "conductance_per_fOhm_m2": 0.2845, "perfect_crystal's_ballistic_conductance_per_fOhm_m2": 0.725, "percent_of_channels_reflected": 60.7, "program's_estimate_of_the_k_sum's_error_in_the_conductance_percent": 0.8}, "PBEsol+SOC": {"specific_resistance_fOhm_m2": 1.98, "conductance_per_fOhm_m2": 0.3064, "perfect_crystal's_ballistic_conductance_per_fOhm_m2": 0.778, "percent_of_channels_reflected": 60.6, "program's_estimate_of_the_k_sum's_error_in_the_conductance_percent": 0.6}}, "clean_boundary's_specific_resistance_fOhm_m2": {"r²SCAN": 1.84, "PBEsol": 1.68, "LAK": 2.17, "PBEsol+SOC": 1.94}, "added_resistance_fOhm_m2": {"r²SCAN": 0.01, "PBEsol": 0.02, "LAK": -0.04, "PBEsol+SOC": 0.04}, "added_as_percent_of_the_clean": {"r²SCAN": 1, "PBEsol": 1, "LAK": -2, "PBEsol+SOC": 2}, "agreement": "The change is within our margin of 3% in every method.", "in_r²SCAN": {"guest's_neighbours_within_1.25_times_its_shortest_bonds_A": {"W": [2.04, 2.08, 2.1, 2.1, 2.18]}, "widening_over_the_clean_boundary_A": 0.08, "grains'_slide_from_the_start_A": 0.12, "largest_change_in_a_distance_under_3.5_A_from_the_start_A": 0.04, "guest's_Bader_charge_e": -1.28}, "notes_on_the_results": {"doubts": ["In r²SCAN and PBEsol and LAK and PBEsol+SOC this cell or the clean one lacks the second, refined self-consistent run, so their difference is less sure.", "In the transmission's longer slab r²SCAN leaves a force of 0.15 eV/Å on a relaxed atom."]}}], "the_boundary": {"about": "In r²SCAN, for the clean boundary in the periodic bicrystal. A bond joins atoms within 3.83 Å. An atom is disturbed if its neighbours lie, as a root mean square, over a tenth of the shortest bond from their places in either grain.", "lattice_constants_A": [3.169, 3.169, 3.169], "energy_J_m2": 2.921, "excess_volume_A3_per_A2": 0.24, "repeat's_area_A2": 90.4, "the_boundary's_plane_is": "no mirror or glide plane", "disturbed_atoms_per_nm2": 36.5, "net_bonds_missing_per_nm2": 7.7, "shortest_distances_A": {"bicrystal": {"W–W": 2.5}, "bulk": {"W–W": 2.74}}}, "structure_at_1.11_guests_per_nm2": {"guest's_place_among_the_atoms_between_counted_from_0": 47, "repeat_in_the_plane_A": [[11.2041, -6.7224, 0.0], [2.2408, 6.7224, 0.0]], "lower_crystal": {"fills_the_heights_below_A": 3.72, "vectors_A": [[-4.4816, 0.0, 0.0], [-2.2408, -6.7224, 0.0], [-2.2408, -1.4939, 0.5282]], "atoms_A": [["W", 7.94, -0.001, 6.625]]}, "atoms_between_A": [["W", 3.458, 0.744, 3.987], ["W", 10.178, -5.978, 3.991], ["W", 7.944, 0.742, 3.992], ["W", 3.457, 5.98, 4.506], ["W", 10.181, -0.745, 4.521], ["W", 5.702, -0.748, 4.512], ["W", 12.416, -2.238, 5.046], ["W", 7.946, -2.243, 5.049], ["W", 5.7, 4.481, 5.04], ["W", 10.178, -3.729, 5.571], ["W", 7.946, 2.985, 5.563], ["W", 3.456, 2.988, 5.559], ["W", 10.186, 1.498, 6.115], ["W", 5.703, 1.495, 6.092], ["W", 1.211, 1.504, 6.1], ["W", 7.946, -0.005, 6.628], ["W", 3.46, -0.002, 6.61], ["W", 12.414, 0.012, 6.626], ["W", 3.446, 5.233, 7.122], ["W", 5.712, -1.507, 7.137], ["W", 10.18, -1.493, 7.175], ["W", 5.704, 3.731, 7.676], ["W", 12.406, -2.982, 7.69], ["W", 7.951, -3.003, 7.712], ["W", 3.45, 2.241, 8.209], ["W", 7.955, 2.22, 8.21], ["W", 10.18, -4.468, 8.244], ["W", 5.688, 0.753, 8.685], ["W", 1.227, 0.786, 8.691], ["W", 10.181, 0.763, 8.764], ["W", 3.461, -0.771, 9.247], ["W", 12.392, -0.745, 9.269], ["W", 7.964, -0.793, 9.282], ["W", 3.428, 4.506, 9.67], ["W", 5.724, -2.281, 9.732], ["W", 10.183, -2.26, 9.841], ["W", 5.688, 3.003, 10.316], ["W", 1.25, 3.024, 10.47], ["W", 7.942, -3.761, 10.559], ["W", 7.885, 1.466, 10.801], ["W", 10.218, -5.221, 10.832], ["W", 3.479, 1.527, 10.876], ["W", 5.659, -0.124, 11.187], ["W", 1.28, -0.049, 11.186], ["W", 10.161, -0.079, 11.399], ["W", 12.468, -1.293, 12.041], ["W", 7.887, -1.353, 12.057], ["O", 5.703, 4.084, 12.213], ["W", 3.623, 4.038, 12.228], ["W", 5.53, -3.0, 12.366], ["W", 10.279, -3.017, 12.527], ["W", 3.516, -0.644, 12.641], ["W", 0.723, 1.267, 13.288], ["W", 8.812, 1.389, 13.303], ["W", 9.216, -5.364, 13.301], ["W", 6.074, 1.142, 13.308], ["W", 3.43, 2.094, 13.785], ["W", 7.885, -3.047, 14.068], ["W", 1.309, 3.75, 14.108], ["W", 5.636, 3.707, 14.282], ["W", 10.185, -1.233, 14.457], ["W", 5.683, -1.458, 14.636], ["W", 3.469, 5.279, 14.668], ["W", 7.875, -0.095, 15.247], ["W", 12.485, -0.071, 15.249], ["W", 3.456, -0.022, 15.283], ["W", 10.159, 1.479, 15.754], ["W", 1.235, 1.5, 15.843], ["W", 5.681, 1.486, 15.857], ["W", 10.168, -3.734, 16.087], ["W", 7.926, 2.965, 16.203], ["W", 3.453, 3.006, 16.332], ["W", 7.948, -2.279, 16.766], ["W", 12.393, -2.252, 16.795], ["W", 5.708, 4.48, 16.85], ["W", 10.171, -0.775, 17.291], ["W", 5.695, -0.782, 17.348], ["W", 3.459, 5.96, 17.356], ["W", 10.165, -5.967, 17.855], ["W", 7.946, 0.739, 17.865], ["W", 3.457, 0.739, 17.917], ["W", 7.943, -4.489, 18.364], ["W", 1.201, 2.242, 18.393], ["W", 5.699, 2.226, 18.417], ["W", 10.172, -3.002, 18.878], ["W", 5.705, -3.007, 18.902], ["W", 3.449, 3.734, 18.939], ["W", 7.943, -1.51, 19.428], ["W", 12.406, -1.5, 19.437], ["W", 3.459, -1.508, 19.467], ["W", 10.177, -0.01, 19.96], ["W", 5.706, -0.017, 19.987], ["W", 1.201, -0.004, 19.984], ["W", 10.172, -5.23, 20.488], ["W", 3.449, 1.488, 20.511], ["W", 7.944, 1.484, 20.494], ["W", 1.206, 2.985, 21.033], ["W", 5.701, 2.981, 21.042], ["W", 7.939, -3.744, 21.02], ["W", 3.45, 4.475, 21.566], ["W", 5.703, -2.253, 21.56], ["W", 10.174, -2.25, 21.548], ["W", 3.454, -0.756, 22.094], ["W", 7.942, -0.76, 22.082], ["W", 12.413, -0.755, 22.086], ["W", 5.698, 0.736, 22.613], ["W", 10.178, 0.737, 22.605], ["W", 1.209, 0.739, 22.615], ["W", 7.94, 2.224, 23.138], ["W", 10.174, -4.495, 23.135], ["W", 3.454, 2.227, 23.145]], "upper_crystal": {"fills_the_heights_above_A": 23.406, "vectors_A": [[4.4816, 0.0, 0.0], [2.2408, 6.7224, 0.0], [2.2408, 1.4939, 0.5282]], "atoms_A": [["W", 10.177, -0.014, 19.973]]}}, "run_times": ["r²SCAN relaxation between two leads, in our DFT code (191 atoms): 28 s on one H200.", "r²SCAN relaxation of a bicrystal and its third vector, in our DFT code, 2 runs (148 to 149 atoms): 298 to 312 s each on 32 vCPUs (AMD EPYC, Intel Xeon).", "r²SCAN relaxation between two leads, in our DFT code (189 atoms): 610 s on 32 vCPUs (AMD EPYC).", "r²SCAN transmission in our DFT code (279 atoms): 21,565 s on 32 vCPUs (AMD EPYC).", "PBEsol transmission in our DFT code, 2 runs (279 to 281 atoms): 18,070 to 19,028 s each on 32 vCPUs (AMD EPYC).", "LAK transmission in our DFT code, in which at least one calculation stopped for want of memory, 2 runs (279 to 281 atoms): 519 to 864 s each on 32 vCPUs (AMD EPYC).", "LAK transmission in our DFT code, 2 runs (279 to 281 atoms): 569 to 589 s each on one H100.", "transmission in our DFT code, with no result as it passed its time limit, 2 runs: 7,204 s each on one H100.", "PBEsol+SOC transmission in our DFT code, in which at least one calculation stopped for want of memory, 2 runs: 3 s each on 32 vCPUs (AMD EPYC).", "PBEsol+SOC transmission in our DFT code, 2 runs (279 to 281 atoms): 10,616 to 10,673 s each on one H100.", "transmission in our DFT code, with no result as it passed its time limit: 36,004 s on 32 vCPUs (Intel Xeon).", "r²SCAN transmission in our DFT code (281 atoms): 696 s on one H100."]}